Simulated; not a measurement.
{"formula": "YMgPd4Ga2", "space_group": "P4/mmm", "property": "Bader charges", "method": {"name": "r²SCAN, with Bader's analysis of the density", "program": "our DFT code", "known_error": "In our tests on over 100 crystals, our DFT code's and VASP's mean charges of an element differed by 0.01 e in the median, and by about 0.3 e at most, in perchlorates, where our DFT code's match a calculation with all the electrons."}, "notes": ["Sites are numbered by element in the order of the structure's list, and are given only where an element's atoms differ by 0.05 e or more.", "A Bader charge is not an oxidation state: in a salt it's usually smaller, and in an alloy it also counts how the atoms share the space.", "Our own script averages the atoms' charges, and gives any maximum of the density on a bond between two like atoms of a non-metal or metalloid to those atoms.", "Electrons between the atoms, as in an electride, count as an atom's unless the density has a maximum there."], "values": {"mean_charges_e": {"Y": 1.73, "Mg": 1.61, "Pd": -0.93, "Ga": 0.18}, "charges_of_unlike_sites_e": {"Ga1": 0.3, "Ga2": 0.07}, "mean_basin_volumes_Å3": {"Y": 13.3, "Mg": 5.3, "Pd": 20.5, "Ga": 15.2}}, "structure": {"cell": {"a": 4.514, "c": 6.439}, "sites": [["Y", "1a", 0, 0, 0], ["Mg", "1d", 0.5, 0.5, 0.5], ["Pd", "4i", 0, 0.5, 0.2704], ["Ga", "1b", 0, 0, 0.5], ["Ga", "1c", 0.5, 0.5, 0]], "relaxed_in": "r²SCAN", "starting_structure": "a calculated one from the Open Quantum Materials Database"}, "ground_state": {"method": "r²SCAN", "program": "our DFT code", "energy_above_hull_meV_per_atom": 84, "magnetic_order": "none"}, "run_times": {"this_property": ["Our DFT code, r²SCAN single point with Bader charges (8 atoms, 640 k-points): 26 s on 4 vCPUs (Intel Xeon)."]}}